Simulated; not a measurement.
{"formula": "C12H16N2O4S2", "space_group": "P2_1", "property": "relaxed structure and formation energy", "method": {"name": "r²SCAN+rVV10", "program": "dft", "known_error": "On molecular and organic crystals with hydrogen in our tests, none with a Hubbard U, it put 14 formation energies 0.1 eV per atom below their measured enthalpies, and made volumes 5% too small, on average. Its competing phases and elements may have used any of our builds. Put on one zero, their energies agreed within 0.13 meV per atom in nine of ten, but about one magnetic run in fifty ended in another state."}, "notes": ["The hull is built from a list of measured and predicted phases of these elements, in the same method. Most of those were relaxed by a learned potential and then loosely by DFT, which in a few left the potential's cell as it was.", "The formation energy leaves out zero-point energy, which matters with so much hydrogen, and in our tests those of compounds rich in N–H bonds lay 0.06 to 0.19 eV per atom below their measured enthalpies.", "The cohesive energy is relative to free atoms, and not to free molecules.", "An organic compound can lie far above the hull and still keep, since its bonds change only over high barriers.", "The groups are judged by their atoms' distances, and leave out bonds to metals.", "A label such as C1 counts that element's sites, in the structure's order.", "The formation energy is relative to graphite, H₂ molecules, O₂ molecules, N₂ molecules and orthorhombic S₈.", "Our list of phases has no other structure of this formula, so none was compared.", "In a crystal of molecules, the gap in r²SCAN+rVV10 was typically 35 to 45% narrower than by G₀W₀ in our tests."], "values": {"formation_energy_eV_per_atom": -0.295, "energy_above_hull_meV_per_atom": 178, "cohesive_energy_eV_per_atom": 4.66, "band_gap_eV": 2.77, "gap_is_direct": false, "least_direct_gap_eV": 2.81, "density_g_per_cm3": 1.53, "volume_Å3_per_atom": 9.56, "magnetic_order": "none", "covalent_groups_of_non_metals_per_formula_unit": {"C10H10N2O3S": 1, "C2H6OS": 1}, "dimensions_of_bonding": 0, "is_polar": true, "nearest_neighbours_Å": {"H–N": 1.02, "H–O": 1.03, "C–H": 1.08, "C–O": 1.22, "C–N": 1.32, "C–C": 1.39, "O–S": 1.52, "C–S": 1.68}, "neighbours": {"C1, C2, C3, C4 and C6": "1 H at 1.08 to 1.09 Å and 2 C at 1.39 to 1.40 Å (C–C–C 120°)", "C5 and C11": "3 H at 1.09 Å and 1 S at 1.79 Å", "C7": "3 C (2 at 1.40 and 1 at 1.48 Å)", "C8": "2 O at 1.22 and 1.31 Å (125° apart) and 1 C at 1.51 Å", "C9": "2 H at 1.09 and 1.10 Å (107° apart), 1 N at 1.44 Å and 1 C at 1.51 Å (N–C–C 111°)", "C10": "1 O at 1.23 Å, 1 N at 1.38 Å and 1 C at 1.48 Å", "C12": "2 N at 1.32 and 1.39 Å (117° apart) and 1 S at 1.68 Å", "H1, H2, H3, H4, H5, H6, H8, H9, H10, H11, H12, H13 and H15": "1 C at 1.08 to 1.10 Å", "H7": "1 O at 1.03 Å, facing 1 O at 1.51 Å (O–H···O 168°)", "H14": "1 N at 1.02 Å, facing 1 S at 2.50 Å (N–H···S 175°)", "H16": "1 N at 1.02 Å, facing 1 O at 1.84 Å (N–H···O 132°)", "O1": "1 H at 1.51 Å (bonded to another atom) and 1 S at 1.52 Å", "O2": "1 H at 1.03 Å and 1 C at 1.31 Å", "O3 and O4": "1 C at 1.22 to 1.23 Å", "N1 and N2": "1 H at 1.02 Å and 2 C at 1.32 to 1.44 Å (C–N–C 122 to 127°)", "S1": "1 O at 1.52 Å and 2 C at 1.79 Å", "S2": "1 C at 1.68 Å"}, "lowest_mixture_of_other_formulas": [{"formula": "H2O", "space_group": "R-3", "share_of_atoms": 0.333, "formation_energy_eV_per_atom": -1.067, "structure_is_from": "the Materials Project"}, {"formula": "C", "share_of_atoms": 0.333}, {"formula": "(NH4)2S", "space_group": "Fm-3m", "share_of_atoms": 0.229, "formation_energy_eV_per_atom": -0.377, "structure_is_from": "OQMD"}, {"formula": "(NH4)2S5", "space_group": "P2_1/c", "share_of_atoms": 0.104, "formation_energy_eV_per_atom": -0.3, "structure_is_from": "the Materials Project"}], "energy_above_that_mixture_meV_per_atom": 178}, "structure": {"cell": {"a": 9.927, "b": 5.481, "c": 13.647, "beta": 112.06}, "sites": [["C", "2a", 0.0191, 0, 0.3814], ["C", "2a", 0.0165, 0.219, 0.3291], ["C", "2a", 0.1039, 0.8702, 0.698], ["C", "2a", 0.0996, 0.4337, 0.5936], ["C", "2a", 0.1519, 0.395, 0.9031], ["C", "2a", 0.2198, 0.5858, 0.6198], ["C", "2a", 0.2223, 0.8065, 0.6715], ["C", "2a", 0.2978, 0.1558, 0.1867], ["C", "2a", 0.3054, 0.9669, 0.269], ["C", "2a", 0.3446, 0.9822, 0.6999], ["C", "2a", 0.3702, 0.7153, 0.9878], ["C", "2a", 0.4547, 0.6203, 0.3536], ["H", "2a", 0.0395, 0.3443, 0.8876], ["H", "2a", 0.1073, 0.2741, 0.3089], ["H", "2a", 0.1126, 0.8796, 0.4019], ["H", "2a", 0.107, 1.0405, 0.7388], ["H", "2a", 0.0983, 0.2624, 0.5539], ["H", "2a", 0.1747, 0.3952, 0.8309], ["H", "2a", 0.1804, 0.4394, 0.1179], ["H", "2a", 0.227, 0.2743, 0.962], ["H", "2a", 0.202, 0.8695, 0.2451], ["H", "2a", 0.3128, 0.5278, 0.6025], ["H", "2a", 0.3204, 0.0633, 0.343], ["H", "2a", 0.3911, 0.7068, 0.9149], ["H", "2a", 0.4063, 0.8895, 0.0273], ["H", "2a", 0.4006, 0.8537, 0.5765], ["H", "2a", 0.4218, 0.5652, 0.0412], ["H", "2a", 0.4847, 0.8185, 0.2388], ["O", "2a", 0.1595, 0.6821, 0.0612], ["O", "2a", 0.1804, 0.2897, 0.1632], ["O", "2a", 0.3676, 0.1298, 0.772], ["O", "2a", 0.3916, 0.1818, 0.1499], ["N", "2a", 0.4239, 0.8018, 0.2845], ["N", "2a", 0.4265, 0.9754, 0.6373], ["S", "2a", 0.1781, 0.699, 0.9555], ["S", "2a", 0.3586, 0.5567, 0.4288]], "relaxed_in": "r²SCAN+rVV10", "before_relaxation": {"source": "a measured one from the Crystallography Open Database", "space_group": "P2_1", "cell": {"a": 10.074, "b": 5.629, "c": 13.969, "beta": 110.07}, "sites": [["C", "2a", 0.0071, 0, 0.3813], ["C", "2a", 0.0075, 0.2073, 0.3312], ["C", "2a", 0.1087, 0.8547, 0.6953], ["C", "2a", 0.1097, 0.434, 0.5947], ["C", "2a", 0.1429, 0.3617, 0.9031], ["C", "2a", 0.2267, 0.5814, 0.6212], ["C", "2a", 0.2269, 0.7932, 0.6706], ["C", "2a", 0.303, 0.1161, 0.1897], ["C", "2a", 0.3069, 0.9339, 0.2688], ["C", "2a", 0.3469, 0.9655, 0.699], ["C", "2a", 0.3625, 0.6572, 0.9808], ["C", "2a", 0.4534, 0.6025, 0.3531], ["H", "2a", 0.0512, 0.3108, 0.9014], ["H", "2a", 0.0864, 0.2495, 0.3148], ["H", "2a", 0.0862, 0.902, 0.3995], ["H", "2a", 0.1082, 0.9957, 0.7299], ["H", "2a", 0.1097, 0.2917, 0.5609], ["H", "2a", 0.1449, 0.3674, 0.8349], ["H", "2a", 0.1984, 0.3615, 0.1345], ["H", "2a", 0.2131, 0.2517, 0.9428], ["H", "2a", 0.2194, 0.844, 0.2468], ["H", "2a", 0.3058, 0.537, 0.6057], ["H", "2a", 0.3149, 0.0129, 0.3322], ["H", "2a", 0.3787, 0.6435, 0.9172], ["H", "2a", 0.4002, 0.8053, 0.0127], ["H", "2a", 0.4069, 0.8591, 0.5895], ["H", "2a", 0.4084, 0.5282, 0.0247], ["H", "2a", 0.4784, 0.7918, 0.2496], ["O", "2a", 0.1663, 0.6257, 0.0621], ["O", "2a", 0.1922, 0.2495, 0.1703], ["O", "2a", 0.3672, 0.1045, 0.7695], ["O", "2a", 0.3927, 0.1325, 0.151], ["N", "2a", 0.4248, 0.7739, 0.2855], ["N", "2a", 0.43, 0.9611, 0.6383], ["S", "2a", 0.179, 0.647, 0.9585], ["S", "2a", 0.3586, 0.5439, 0.4276]]}}, "measured": ["Measured at 298 K: a = 10.074 Å, b = 5.629 Å, c = 13.969 Å and β = 110.07° (Ngah et al., Acta Crystallographica E, 2005; COD 2205920). The relaxed volume is 7.5% smaller. In the measured cell, the relaxed fractional coordinates put every atom but H within 0.21 Å of its measured place, and every H within 0.38 Å. A measured place of H is often rough, above all where it was found with X-rays, which hardly see H and put it too near the atom that it is bonded to."], "notes_on_the_results": {"notes": ["DFT reaches this structure both by itself and after a learned potential has taken the relaxation's first steps. No distortion of lower symmetry was looked for, except any that an order of spins or orbitals brings, so the crystal may be unstable against one.", "Its volume ends 8% smaller than in the measured structure from which it began. The calculation leaves out thermal and zero-point expansion.", "The strongest bonds, judged by their lengths, form separate C₁₀H₁₀O₃N₂S and C₂H₆OS groups, and the shortest contact between those is H–O at 1.51 Å. Between atoms other than H it is O–O at 2.53 Å.", "No moments survive from a start with parallel spins.", "The band gap is indirect, from a point near k = (0.28, 0.37, 0.06) to Γ. The least direct gap lies at a point near k = (0, 0.2, 0). Here k is in the reciprocal axes of the conventional cell."]}, "run_times": {"relaxation_and_ground_state": ["The learned potential PET-MAD, first guess at the structure, which DFT may not use (72 atoms): 58 s on 4 vCPUs (AMD EPYC).", "r²SCAN+rVV10 single point, 2 runs (72 atoms, 12 k-points, spin-polarised): 27 to 36 s each on 16 vCPUs (Intel Xeon).", "r²SCAN+rVV10 relaxation, 3 runs (72 atoms): from 47 s (12 k-points, 13 steps) to 83 s (12 k-points, 14 steps) on 16 vCPUs (Intel Xeon), summing to 3.2 min.", "r²SCAN+rVV10 single point with band energies, 2 runs (72 atoms, 18 k-points): 36 s (bands at 28 k-points) and 66 s (bands at 67 k-points) on 16 vCPUs (Intel Xeon).", "Together these used 99 vCPU-minutes."]}}